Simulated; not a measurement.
{"formula": "CaMg6Zn6", "space_group": "P6/mmm", "property": "electric field gradients and quadrupole couplings", "method": {"name": "r²SCAN", "program": "dft", "known_error": "In our tests on 74 crystals, 83 quadrupole couplings of various elements lay typically 10% from the measured ones, and within 25% four times in five, though small ones can be far off."}, "notes": ["The gradients are for atoms at rest. Vzz is the tensor's principal value of largest size. A coupling is the size of eQVzz/h, for the isotope's tabulated quadrupole moment Q (Stone, IAEA, INDC(NDS)-0833, 2021). A site's number counts its element's sites in the structure's order."], "caution": "Some of these results are doubtful; see the notes after them.", "structure": {"cell": {"a": 5.39, "c": 9.609}, "sites": [["Ca", "1a", 0, 0, 0], ["Mg", "2c", "1/3", "2/3", 0], ["Mg", "2d", "1/3", "2/3", 0.5], ["Mg", "2e", 0, 0, 0.3471], ["Zn", "6i", 0.5, 0, 0.24]], "relaxed_in": "r²SCAN", "starting_structure": "a calculated one from the Alexandria database"}, "values": {"sites": {"Ca": {"Vzz_1e21_V_per_m2": 0.27, "asymmetry": 0.0, "isotope": "43Ca", "quadrupole_coupling_size_MHz": 0.266, "highest_NQR_line_MHz": 0.057}, "Mg1": {"Vzz_1e21_V_per_m2": -0.12, "asymmetry": 0.0, "isotope": "25Mg", "quadrupole_coupling_size_MHz": 0.574, "highest_NQR_line_MHz": 0.172}, "Mg2": {"Vzz_1e21_V_per_m2": -0.47, "asymmetry": 0.0, "isotope": "25Mg", "quadrupole_coupling_size_MHz": 2.25, "highest_NQR_line_MHz": 0.675}, "Mg3": {"Vzz_1e21_V_per_m2": 0.4, "asymmetry": 0.0, "isotope": "25Mg", "quadrupole_coupling_size_MHz": 1.91, "highest_NQR_line_MHz": 0.573}, "Zn": {"Vzz_1e21_V_per_m2": 0.8, "asymmetry": 0.44, "Vzz_axis": "along c", "isotope": "67Zn", "quadrupole_coupling_size_MHz": 2.36, "highest_NQR_line_MHz": 0.682}}}, "ground_state": {"method": "r²SCAN", "program": "dft", "energy_above_hull_meV_per_atom": 24, "magnetic_order": "none"}, "notes_on_the_results": {"notes": ["At Zn, a coarser mesh of k-points changes the gradient by 6%.", "At Ca, Mg1, Mg2 and Mg3, a coarser mesh of k-points may change the gradient by up to a quarter, or by 0.04 × 10²¹ V/m² where it is small.", "The remaining notes are on the crystal's structure and ground state.", "Another structure of this formula, one from Alexandria in space group Immm, lies 14 meV per atom below the crystal."]}, "run_times": {"this_property": ["r²SCAN single point with electric field gradients (13 atoms, 1,008 k-points): 9 s on 16 vCPUs (AMD EPYC).", "r²SCAN single point with electric field gradients (13 atoms, 405 k-points): 14 s on 4 vCPUs (AMD EPYC).", "Together these used 3.3 vCPU-minutes."]}}